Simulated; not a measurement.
{"material": "TiRh₃ on c-BN(110)", "family": "contacts to nitride semiconductors", "design": {"semiconductor": "c-BN", "face": "(110)", "contact": "TiRh3"}, "name": "TiRh₃ on c-BN(110)", "semiconductor": "c-BN", "semiconductor_face": "(110)", "contact": "TiRh3", "contact_structure": "relaxed from COD 1537861", "contact_space_group": "Pm-3m", "spin": "none, so any magnetic order is left out", "terminating_element": null, "segregated_element": null, "method": "Periodic cells of alternating semiconductor and contact, each with two interfaces and its own orientation of the contact, which takes the strain. The learned potential PET-MAD chose each cell's endings and arrangement. Our DFT code then relaxed all but the semiconductor's middle in r²SCAN (PAW, 480 eV). A barrier joins r²SCAN's Fermi level to the bulk's HSE06 band edges through the electrostatic potential in that middle, with spin–orbit coupling in the valence edge. It and the interface energy are means of the cell's two interfaces. The interface energy is against the bulk semiconductor and the strained contact, whose strain energy is the learned potential's, at the chemical potentials given, which are in the middle of any range that is left free, and against the pure element for any added atoms. That with no reservoir has each cell at the potentials that favour it least, of those that the two crystals allow. A relaxation has settled once its forces are under 0.12 eV/Å and the next step promises under 0.03 eV, or once they are under 0.35 eV/Å and two steps have gained under 0.03 eV.", "check_against_measurements": {"summary": "This method failed its comparison with measurements on such contacts. Against published electron barriers of 13 contacts on GaN and AlN, it was 1.16 eV off (root mean square), though studies of n-type and p-type layers differ by more than that among themselves. Within one study, the difference between two contacts was 1.00 eV off, which is worse than the 0.42 eV of predicting none. AlGaN₂, BN, most compounds and interface energies are unchecked. That comparison came before the search was made to favour stoichiometric faces, and a rerun of most of its cases was still worse than predicting none. The calculated gaps of GaN and AlN are 3.15 and 5.61 eV, against a measured 3.43 (Liu et al., MRS Proceedings) and 6.02 (Physical Review B 82, 075208, 2010). So these values are this method's, and aren't known to be a real contact's.", "properties": {}}, "notes": ["every interface is clean and at 0 K; the search lets the outer 3 to 4 Å of each crystal mix, which for a reactive metal can take up most or all of the contact, as that may be only 11 Å thick", "the search is short and can miss the lowest arrangement, and the barriers have no image lowering or band bending", "the k-mesh is shifted to leave out the zone's centre, so states at a band's very edge aren't sampled; a negative barrier means that the Fermi level lies in the band, and its size is rough", "VASP supplied the band edges' small steps from the k-mesh to the true extrema, and the spin–orbit shift", "in choosing the cells, any more or less N than a stoichiometric face has was priced at whichever end of the semiconductor's range of chemical potentials favours it least"], "caution": "Some of these results are doubtful; see the notes after them.", "electron_barrier_eV": 3.04, "hole_barrier_eV": 2.74, "hse06_band_gap_eV": 5.78, "interface_energy_J_per_m2": 3.13, "interface_energy_with_no_reservoir_J_per_m2": 3.65, "values_are": "means over the cells", "cells_without_a_result": 0, "barrier_standard_error_eV": 0.19, "barrier_standard_error_is": "from the 0.27 eV by which such a contact's cells usually scatter", "chemical_potentials_against_the_elements_eV": {"B": -1.32, "N": -1.32, "Ti": -1.35, "Rh": -0.45}, "cells": [{"contact_face": "(100)", "contact_strains_percent": [0.3, -5.4], "area_angstrom2": 55.4, "formula": "B96N96Rh40Ti16", "electron_barrier_eV": 3.08, "hole_barrier_eV": 2.7, "interface_energy_J_per_m2": 2.96, "k_mesh": [6, 4, 1], "largest_force_eV_per_angstrom": 0.305, "relaxation_settled": true, "thickest_mixed_layer_angstrom": 0.0, "contact_atoms": 56, "contact_atoms_over_3.6_angstrom_from_the_semiconductors": 40, "structure_from_the_learned_potential": {"lattice_angstrom": [[5.11, 0.0, 0.0], [0.0, 10.84, 0.0], [1.272, -0.004, 34.706]], "species": ["Rh", "Rh", "Rh", "Rh", "Rh", "Rh", "Rh", "Rh", "Ti", "Ti", "Ti", "Ti", "Rh", "Rh", "Rh", "Rh", "N", "N", "N", "B", "N", "B", "N", "B", "B", "B", "B", "N", "B", "N", "N", "N", "N", "B", "N", "B", "B", "N", "B", "B", "N", "N", "N", "N", "B", "B", "N", "B", "N", "B", "B", "B", "B", "B", "N", "N", "B", "B", "B", "N", "B", "N", "N", "N", "N", "B", "N", "B", "B", "N", "B", "N", "B", "N", "B", "N", "N", "N", "N", "N", "N", "N", "B", "B", "B", "B", "B", "B", "N", "N", "N", "N", "N", "N", "B", "B", "B", "B", "B", "B", "N", "N", "N", "N", "N", "N", "B", "B", "B", "B", "B", "B", "N", "N", "N", "N", "N", "N", "B", "B", "B", "B", "B", "B", "N", "N", "N", "N", "N", "N", "B", "B", "B", "B", "B", "B", "N", "N", "N", "N", "N", "N", "B", "B", "B", "B", "B", "B", "N", "B", "N", "B", "B", "N", "B", "B", "N", "N", "N", "B", "N", "N", "B", "N", "B", "N", "N", "N", "B", "B", "B", "B", "B", "B", "B", "B", "N", "B", "B", "N", "N", "N", "N", "N", "B", "B", "B", "N", "B", "N", "B", "N", "N", "N", "N", "B", "N", "B", "B", "B", "B", "N", "N", "B", "B", "N", "N", "N", "Rh", "Rh", "Rh", "Rh", "Ti", "Ti", "Ti", "Ti", "Rh", "Rh", "Rh", "Rh", "Rh", "Rh", "Rh", "Rh", "Ti", "Ti", "Ti", "Ti", "Rh", "Rh", "Rh", "Rh", "Rh", "Rh", "Rh", "Rh", "Rh", "Rh", "Rh", "Rh", "Ti", "Ti", "Ti", "Ti", "Rh", "Rh", "Rh", "Rh"], "cartesian_positions_angstrom": [[3.831, 4.821, -13.486], [1.279, 4.821, -13.489], [3.831, 10.26, -13.386], [1.278, 7.534, -13.391], [1.281, 10.26, -13.385], [3.833, 7.536, -13.389], [3.832, 2.093, -13.356], [1.278, 2.093, -13.357], [5.111, 8.86, -11.643], [2.556, 6.305, -11.56], [5.109, 3.351, -11.533], [2.554, 0.852, -11.503], [2.55, 3.664, -11.458], [5.111, 5.922, -11.449], [2.554, 8.931, -11.395], [5.109, 0.641, -11.238], [2.56, 2.566, -9.63], [5.111, 9.91, -9.622], [2.555, 9.973, -9.55], [1.219, 1.82, -9.526], [5.112, 2.713, -9.529], [3.9, 1.819, -9.528], [2.555, 6.277, -9.518], [1.318, 9.138, -9.487], [3.796, 9.141, -9.488], [3.846, 5.505, -9.451], [1.269, 5.502, -9.448], [5.113, 6.29, -9.441], [2.562, 3.574, -8.323], [3.83, 4.471, -8.319], [1.291, 4.468, -8.32], [3.829, 8.137, -8.317], [1.279, 8.136, -8.311], [2.556, 7.237, -8.306], [1.259, 0.88, -8.293], [2.556, 0.042, -8.284], [5.115, 3.608, -8.288], [3.851, 0.884, -8.294], [5.111, -0.012, -8.286], [5.109, 7.262, -8.291], [2.556, 2.692, -7.035], [2.555, 9.944, -7.024], [2.552, 6.326, -7.02], [5.106, 9.926, -7.024], [1.28, 5.42, -7.012], [3.826, 5.42, -7.01], [5.108, 6.322, -7.025], [1.281, 9.041, -7.003], [5.113, 2.706, -7.015], [3.827, 9.037, -7.008], [3.842, 1.806, -7.002], [1.274, 1.806, -7.006], [2.552, 3.612, -5.75], [5.106, 7.22, -5.738], [3.831, 4.511, -5.749], [3.824, 8.127, -5.749], [2.558, 0.003, -5.735], [5.105, -0.005, -5.736], [5.114, 3.61, -5.742], [1.277, 8.126, -5.742], [2.552, 7.224, -5.742], [1.277, 4.516, -5.752], [1.272, 0.898, -5.743], [3.834, 0.902, -5.74], [5.105, 6.316, -4.466], [3.83, 5.415, -4.462], [-0.006, 9.929, -4.469], [3.829, 9.028, -4.465], [1.279, 1.806, -4.463], [2.553, 2.71, -4.478], [1.273, 5.414, -4.465], [2.552, 9.931, -4.473], [1.274, 9.032, -4.462], [5.107, 2.704, -4.472], [3.828, 1.806, -4.462], [2.549, 6.317, -4.476], [3.832, 4.517, -3.194], [3.832, 8.13, -3.194], [3.832, 0.903, -3.194], [1.278, 4.517, -3.194], [1.278, 8.13, -3.194], [1.278, 0.903, -3.194], [0.0, 7.227, -3.194], [0.0, 0.0, -3.194], [0.0, 3.613, -3.194], [2.555, 7.227, -3.194], [2.555, 0.0, -3.194], [2.555, 3.613, -3.194], [0.0, 6.323, -1.916], [0.0, 9.936, -1.916], [0.0, 2.71, -1.916], [2.555, 6.323, -1.916], [2.555, 9.936, -1.916], [2.555, 2.71, -1.916], [1.278, 9.033, -1.916], [1.278, 1.807, -1.916], [1.278, 5.42, -1.916], [3.832, 9.033, -1.916], [3.832, 1.807, -1.916], [3.832, 5.42, -1.916], [1.278, 8.13, -0.639], [1.278, 0.903, -0.639], [1.278, 4.517, -0.639], [3.832, 8.13, -0.639], [3.832, 0.903, -0.639], [3.832, 4.517, -0.639], [2.555, 0.0, -0.639], [2.555, 3.613, -0.639], [2.555, 7.227, -0.639], [5.11, 0.0, -0.639], [5.11, 3.613, -0.639], [5.11, 7.227, -0.639], [2.555, 9.936, 0.639], [2.555, 2.71, 0.639], [2.555, 6.323, 0.639], [0.0, 9.936, 0.639], [0.0, 2.71, 0.639], [0.0, 6.323, 0.639], [3.832, 1.807, 0.639], [3.832, 5.42, 0.639], [3.832, 9.033, 0.639], [1.278, 1.807, 0.639], [1.278, 5.42, 0.639], [1.278, 9.033, 0.639], [3.832, 0.903, 1.916], [3.832, 4.517, 1.916], [3.832, 8.13, 1.916], [1.278, 0.903, 1.916], [1.278, 4.517, 1.916], [1.278, 8.13, 1.916], [0.0, 3.613, 1.916], [0.0, 7.227, 1.916], [0.0, 0.0, 1.916], [2.555, 3.613, 1.916], [2.555, 7.227, 1.916], [2.555, 0.0, 1.916], [0.0, 2.71, 3.194], [0.0, 6.323, 3.194], [0.0, 9.936, 3.194], [2.555, 2.71, 3.194], [2.555, 6.323, 3.194], [2.555, 9.936, 3.194], [1.278, 5.42, 3.194], [1.278, 9.033, 3.194], [1.278, 1.807, 3.194], [3.832, 5.42, 3.194], [3.832, 9.033, 3.194], [3.832, 1.807, 3.194], [1.278, 0.901, 4.472], [2.558, 0.001, 4.466], [1.282, 8.122, 4.463], [2.559, 7.223, 4.461], [2.56, 3.615, 4.463], [3.836, 0.9, 4.472], [5.113, 3.614, 4.464], [5.113, -0.003, 4.468], [3.836, 4.515, 4.472], [3.833, 8.123, 4.471], [1.28, 4.51, 4.469], [5.113, 7.225, 4.466], [2.552, 6.32, 5.737], [-0.001, 2.712, 5.747], [3.835, 5.426, 5.736], [2.556, 2.708, 5.746], [1.276, 1.805, 5.74], [0.007, 6.316, 5.74], [2.556, 9.928, 5.747], [5.108, 9.926, 5.748], [1.278, 9.024, 5.734], [1.281, 5.413, 5.737], [3.836, 1.806, 5.739], [3.833, 9.024, 5.744], [5.1, 3.627, 7.004], [2.545, 7.216, 7.006], [2.561, 3.623, 7.008], [0.003, 7.216, 7.004], [1.272, 8.122, 7.007], [5.102, -0.004, 7.006], [2.556, -0.002, 7.01], [1.275, 4.504, 7.02], [3.829, 4.528, 7.019], [3.83, 0.902, 7.014], [1.272, 0.896, 7.012], [3.829, 8.107, 7.029], [3.827, 5.449, 8.286], [1.275, 5.398, 8.288], [1.273, 9.022, 8.284], [0.011, 6.288, 8.286], [1.273, 1.834, 8.282], [2.533, 6.291, 8.292], [3.828, 1.808, 8.3], [5.1, 2.704, 8.298], [2.556, 2.703, 8.304], [2.558, 9.878, 8.311], [5.098, 9.881, 8.31], [3.83, 8.985, 8.323], [1.274, 0.862, 9.432], [2.543, 0.079, 9.437], [0.006, 0.077, 9.441], [5.066, 3.704, 9.476], [2.587, 3.706, 9.481], [3.83, 0.855, 9.512], [1.275, 8.129, 9.523], [0.064, 7.233, 9.516], [2.492, 7.239, 9.52], [3.827, 4.532, 9.545], [1.27, 4.473, 9.615], [3.836, 7.979, 9.631], [1.277, 6.051, 11.23], [3.828, 3.508, 11.389], [1.274, 0.495, 11.439], [3.829, 9.077, 11.454], [3.834, 6.273, 11.502], [1.274, 8.766, 11.529], [3.83, 0.881, 11.556], [1.273, 3.433, 11.639], [2.552, 7.507, 13.35], [-0.004, 7.508, 13.351], [-0.004, 2.111, 13.381], [2.553, 4.834, 13.374], [2.551, 2.11, 13.382], [5.104, 4.835, 13.378], [2.554, 10.237, 13.478], [-0.003, 10.236, 13.479], [1.274, 8.903, 15.414], [3.829, 6.162, 15.425], [1.274, 3.486, 15.397], [3.829, 0.728, 15.421], [3.829, 8.835, 15.377], [1.274, 6.192, 15.35], [3.829, 3.459, 15.357], [1.274, 0.785, 15.39], [2.551, 10.236, 17.359], [-0.002, 7.528, 17.352], [2.55, 4.815, 17.338], [-0.002, 2.108, 17.345], [2.551, 7.528, 17.353], [-0.003, 4.814, 17.338], [2.551, 2.108, 17.346], [-0.002, 10.234, 17.359], [1.272, 8.904, 19.298], [3.827, 6.149, 19.274], [1.272, 3.483, 19.282], [3.827, 0.744, 19.271], [3.829, 8.88, 19.344], [1.272, 6.204, 19.311], [3.828, 3.414, 19.324], [1.273, 0.772, 19.353]]}, "structure_relaxed_in_r2scan": {"lattice_angstrom": [[5.11, 0.0, 0.0], [0.0, 10.84, 0.0], [1.277, -0.003, 34.662]], "species": ["Rh", "Rh", "Rh", "Rh", "Rh", "Rh", "Rh", "Rh", "Ti", "Ti", "Ti", "Ti", "Rh", "Rh", "Rh", "Rh", "N", "N", "N", "B", "N", "B", "N", "B", "B", "B", "B", "N", "B", "N", "N", "N", "N", "B", "N", "B", "B", "N", "B", "B", "N", "N", "N", "N", "B", "B", "N", "B", "N", "B", "B", "B", "B", "B", "N", "N", "B", "B", "B", "N", "B", "N", "N", "N", "N", "B", "N", "B", "B", "N", "B", "N", "B", "N", "B", "N", "N", "N", "N", "N", "N", "N", "B", "B", "B", "B", "B", "B", "N", "N", "N", "N", "N", "N", "B", "B", "B", "B", "B", "B", "N", "N", "N", "N", "N", "N", "B", "B", "B", "B", "B", "B", "N", "N", "N", "N", "N", "N", "B", "B", "B", "B", "B", "B", "N", "N", "N", "N", "N", "N", "B", "B", "B", "B", "B", "B", "N", "N", "N", "N", "N", "N", "B", "B", "B", "B", "B", "B", "N", "B", "N", "B", "B", "N", "B", "B", "N", "N", "N", "B", "N", "N", "B", "N", "B", "N", "N", "N", "B", "B", "B", "B", "B", "B", "B", "B", "N", "B", "B", "N", "N", "N", "N", "N", "B", "B", "B", "N", "B", "N", "B", "N", "N", "N", "N", "B", "N", "B", "B", "B", "B", "N", "N", "B", "B", "N", "N", "N", "Rh", "Rh", "Rh", "Rh", "Ti", "Ti", "Ti", "Ti", "Rh", "Rh", "Rh", "Rh", "Rh", "Rh", "Rh", "Rh", "Ti", "Ti", "Ti", "Ti", "Rh", "Rh", "Rh", "Rh", "Rh", "Rh", "Rh", "Rh", "Rh", "Rh", "Rh", "Rh", "Ti", "Ti", "Ti", "Ti", "Rh", "Rh", "Rh", "Rh"], "cartesian_positions_angstrom": [[3.827, 4.826, -13.484], [1.282, 4.826, -13.484], [3.832, 10.274, -13.377], [1.27, 7.544, -13.37], [1.277, 10.274, -13.377], [3.839, 7.544, -13.37], [3.829, 2.094, -13.321], [1.28, 2.094, -13.321], [5.109, 8.847, -11.616], [2.554, 6.349, -11.526], [5.11, 3.352, -11.527], [2.555, 0.873, -11.451], [2.554, 3.702, -11.426], [5.11, 5.91, -11.441], [2.554, 8.936, -11.411], [5.11, 0.627, -11.242], [2.556, 2.561, -9.631], [5.11, 9.9, -9.633], [2.552, 9.969, -9.558], [1.21, 1.817, -9.541], [5.111, 2.715, -9.528], [3.901, 1.816, -9.539], [2.553, 6.284, -9.504], [1.319, 9.122, -9.502], [3.788, 9.126, -9.503], [3.838, 5.486, -9.461], [1.271, 5.483, -9.461], [5.11, 6.274, -9.443], [2.558, 3.576, -8.34], [3.829, 4.473, -8.31], [1.285, 4.468, -8.311], [3.828, 8.144, -8.314], [1.285, 8.145, -8.308], [2.557, 7.244, -8.316], [1.265, 0.888, -8.292], [2.557, 0.04, -8.303], [5.11, 3.604, -8.304], [3.847, 0.889, -8.286], [5.111, -0.006, -8.299], [5.111, 7.267, -8.315], [2.557, 2.699, -7.039], [2.556, 9.948, -7.024], [2.555, 6.335, -7.016], [5.11, 9.931, -7.023], [1.285, 5.423, -7.025], [3.825, 5.423, -7.021], [5.111, 6.326, -7.021], [1.284, 9.044, -7.018], [5.113, 2.705, -7.008], [3.828, 9.043, -7.023], [3.84, 1.81, -7.012], [1.275, 1.807, -7.015], [2.552, 3.611, -5.754], [5.11, 7.228, -5.745], [3.827, 4.516, -5.751], [3.831, 8.135, -5.754], [2.553, 0.005, -5.742], [5.106, 0.002, -5.741], [5.108, 3.613, -5.745], [1.279, 8.135, -5.749], [2.555, 7.229, -5.739], [1.278, 4.519, -5.755], [1.273, 0.905, -5.741], [3.832, 0.907, -5.739], [5.111, 6.322, -4.468], [3.833, 5.42, -4.47], [0.001, 9.939, -4.468], [3.835, 9.033, -4.471], [1.281, 1.812, -4.467], [2.557, 2.716, -4.472], [1.279, 5.419, -4.471], [2.555, 9.937, -4.469], [1.276, 9.035, -4.468], [5.111, 2.712, -4.465], [3.832, 1.813, -4.465], [2.556, 6.321, -4.467], [3.832, 4.517, -3.194], [3.832, 8.13, -3.194], [3.832, 0.903, -3.194], [1.278, 4.517, -3.194], [1.278, 8.13, -3.194], [1.278, 0.903, -3.194], [0.0, 7.227, -3.194], [0.0, 0.0, -3.194], [0.0, 3.613, -3.194], [2.555, 7.227, -3.194], [2.555, 0.0, -3.194], [2.555, 3.613, -3.194], [0.0, 6.323, -1.916], [0.0, 9.936, -1.916], [0.0, 2.71, -1.916], [2.555, 6.323, -1.916], [2.555, 9.936, -1.916], [2.555, 2.71, -1.916], [1.278, 9.033, -1.916], [1.278, 1.807, -1.916], [1.278, 5.42, -1.916], [3.832, 9.033, -1.916], [3.832, 1.807, -1.916], [3.832, 5.42, -1.916], [1.278, 8.13, -0.639], [1.278, 0.903, -0.639], [1.278, 4.517, -0.639], [3.832, 8.13, -0.639], [3.832, 0.903, -0.639], [3.832, 4.517, -0.639], [2.555, 0.0, -0.639], [2.555, 3.613, -0.639], [2.555, 7.227, -0.639], [5.11, 0.0, -0.639], [5.11, 3.613, -0.639], [5.11, 7.227, -0.639], [2.555, 9.936, 0.639], [2.555, 2.71, 0.639], [2.555, 6.323, 0.639], [0.0, 9.936, 0.639], [0.0, 2.71, 0.639], [0.0, 6.323, 0.639], [3.832, 1.807, 0.639], [3.832, 5.42, 0.639], [3.832, 9.033, 0.639], [1.278, 1.807, 0.639], [1.278, 5.42, 0.639], [1.278, 9.033, 0.639], [3.832, 0.903, 1.916], [3.832, 4.517, 1.916], [3.832, 8.13, 1.916], [1.278, 0.903, 1.916], [1.278, 4.517, 1.916], [1.278, 8.13, 1.916], [0.0, 3.613, 1.916], [0.0, 7.227, 1.916], [0.0, 0.0, 1.916], [2.555, 3.613, 1.916], [2.555, 7.227, 1.916], [2.555, 0.0, 1.916], [0.0, 2.71, 3.194], [0.0, 6.323, 3.194], [0.0, 9.936, 3.194], [2.555, 2.71, 3.194], [2.555, 6.323, 3.194], [2.555, 9.936, 3.194], [1.278, 5.42, 3.194], [1.278, 9.033, 3.194], [1.278, 1.807, 3.194], [3.832, 5.42, 3.194], [3.832, 9.033, 3.194], [3.832, 1.807, 3.194], [1.278, 0.905, 4.467], [2.557, 0.004, 4.468], [1.282, 8.128, 4.465], [2.56, 7.227, 4.467], [2.559, 3.615, 4.468], [3.836, 0.905, 4.469], [5.112, 3.613, 4.468], [5.111, 0.001, 4.47], [3.837, 4.519, 4.471], [3.834, 8.132, 4.472], [1.279, 4.514, 4.466], [5.112, 7.229, 4.468], [2.556, 6.321, 5.741], [0.004, 2.708, 5.744], [3.835, 5.424, 5.744], [2.557, 2.708, 5.743], [1.28, 1.8, 5.748], [0.006, 6.321, 5.741], [2.561, 9.937, 5.746], [5.112, 9.935, 5.748], [1.282, 9.029, 5.746], [1.282, 5.416, 5.74], [3.836, 1.804, 5.747], [3.837, 9.03, 5.754], [5.102, 3.611, 7.016], [2.546, 7.22, 7.016], [2.558, 3.61, 7.019], [0.005, 7.22, 7.017], [1.275, 8.12, 7.009], [5.101, -0.006, 7.024], [2.557, -0.005, 7.024], [1.275, 4.5, 7.019], [3.83, 4.519, 7.021], [3.829, 0.902, 7.018], [1.273, 0.898, 7.019], [3.831, 8.107, 7.031], [3.828, 5.46, 8.299], [1.274, 5.406, 8.295], [1.274, 9.027, 8.299], [0.013, 6.304, 8.296], [1.275, 1.844, 8.31], [2.533, 6.306, 8.296], [3.831, 1.819, 8.311], [5.1, 2.72, 8.311], [2.561, 2.719, 8.316], [2.563, 9.887, 8.316], [5.095, 9.887, 8.317], [3.829, 8.984, 8.334], [1.278, 0.855, 9.442], [2.549, 0.065, 9.462], [0.005, 0.067, 9.461], [5.065, 3.7, 9.502], [2.594, 3.701, 9.504], [3.831, 0.867, 9.503], [1.277, 8.137, 9.523], [0.069, 7.237, 9.541], [2.489, 7.24, 9.541], [3.829, 4.545, 9.554], [1.274, 4.477, 9.633], [3.835, 7.982, 9.631], [1.277, 6.045, 11.24], [3.831, 3.513, 11.409], [1.277, 0.487, 11.44], [3.832, 9.12, 11.425], [3.832, 6.289, 11.449], [1.277, 8.769, 11.525], [3.832, 0.926, 11.525], [1.276, 3.423, 11.615], [2.558, 7.511, 13.32], [-0.004, 7.511, 13.319], [0.006, 2.121, 13.369], [2.554, 4.85, 13.375], [2.547, 2.121, 13.369], [5.109, 4.85, 13.375], [2.559, 10.242, 13.482], [-0.006, 10.242, 13.482], [1.277, 8.916, 15.384], [3.832, 6.153, 15.418], [1.276, 3.508, 15.385], [3.832, 0.727, 15.4], [3.832, 8.826, 15.369], [1.277, 6.21, 15.329], [3.832, 3.46, 15.345], [1.276, 0.796, 15.382], [2.552, 10.241, 17.329], [-0.0, 7.532, 17.334], [2.552, 4.821, 17.33], [-0.0, 2.112, 17.326], [2.554, 7.532, 17.334], [0.002, 4.821, 17.33], [2.554, 2.113, 17.326], [0.002, 10.241, 17.329], [1.276, 8.928, 19.275], [3.831, 6.148, 19.26], [1.276, 3.496, 19.275], [3.831, 0.734, 19.242], [3.832, 8.88, 19.315], [1.276, 6.216, 19.278], [3.832, 3.406, 19.291], [1.276, 0.79, 19.331]]}}, {"contact_face": "(100)", "contact_strains_percent": [0.3, -5.4], "area_angstrom2": 55.4, "formula": "B96N96Rh40Ti16", "electron_barrier_eV": 2.99, "hole_barrier_eV": 2.79, "interface_energy_J_per_m2": 3.3, "k_mesh": [4, 4, 1], "largest_force_eV_per_angstrom": 0.188, "relaxation_settled": false, "thickest_mixed_layer_angstrom": 0.0, "contact_atoms": 56, "contact_atoms_over_3.6_angstrom_from_the_semiconductors": 40, "structure_from_the_learned_potential": {"lattice_angstrom": [[0.0, 7.227, 0.0], [-7.665, 0.0, 0.0], [-0.158, 1.812, 34.76]], "species": ["Rh", "Rh", "Rh", "Rh", "Rh", "Rh", "Rh", "Rh", "Rh", "Rh", "Ti", "Ti", "Ti", "Ti", "Rh", "Rh", "N", "N", "N", "N", "B", "N", "B", "N", "B", "B", "B", "B", "N", "N", "B", "B", "N", "N", "B", "B", "B", "B", "N", "N", "N", "N", "N", "N", "N", "B", "N", "B", "B", "B", "B", "B", "B", "B", "B", "B", "B", "N", "N", "N", "N", "B", "N", "N", "N", "B", "B", "B", "N", "B", "B", "N", "B", "N", "N", "N", "N", "N", "N", "N", "N", "N", "B", "B", "B", "B", "B", "B", "N", "N", "N", "N", "N", "N", "B", "B", "B", "B", "B", "B", "N", "N", "N", "N", "N", "N", "B", "B", "B", "B", "B", "B", "N", "N", "N", "N", "N", "N", "B", "B", "B", "B", "B", "B", "N", "N", "N", "N", "N", "N", "B", "B", "B", "B", "B", "B", "N", "N", "N", "N", "N", "N", "B", "B", "B", "B", "B", "B", "B", "N", "B", "N", "N", "B", "B", "N", "N", "B", "N", "B", "N", "N", "N", "N", "N", "N", "B", "B", "B", "B", "B", "B", "B", "B", "B", "B", "B", "B", "N", "N", "N", "N", "N", "N", "N", "B", "N", "B", "N", "B", "B", "N", "B", "B", "N", "N", "B", "B", "B", "B", "N", "B", "N", "B", "N", "N", "N", "N", "Rh", "Rh", "Ti", "Ti", "Ti", "Ti", "Rh", "Rh", "Rh", "Rh", "Rh", "Rh", "Rh", "Rh", "Rh", "Rh", "Ti", "Ti", "Ti", "Ti", "Rh", "Rh", "Rh", "Rh", "Rh", "Rh", "Rh", "Rh", "Rh", "Rh", "Rh", "Rh", "Ti", "Ti", "Ti", "Ti", "Rh", "Rh", "Rh", "Rh"], "cartesian_positions_angstrom": [[-6.261, 3.498, -13.471], [-6.261, 7.111, -13.46], [-4.326, 1.706, -13.455], [-4.326, 5.319, -13.455], [-0.52, 5.32, -13.406], [-0.519, 1.708, -13.405], [-2.422, 7.132, -13.379], [-2.422, 3.518, -13.374], [-6.243, 5.247, -11.589], [-6.242, 1.648, -11.587], [-4.367, 3.501, -11.545], [-4.381, 7.113, -11.546], [-0.467, 7.1, -11.525], [-0.479, 3.488, -11.523], [-2.469, 5.308, -11.37], [-2.47, 1.683, -11.37], [-5.084, 2.669, -9.598], [-5.088, 6.282, -9.597], [-0.022, 6.305, -9.553], [-0.022, 2.684, -9.554], [-6.397, 5.502, -9.482], [-2.554, 2.643, -9.484], [-6.392, 1.888, -9.479], [-2.546, 6.256, -9.484], [-3.8, 5.474, -9.467], [-3.803, 1.856, -9.468], [-1.288, 5.471, -9.46], [-1.295, 1.86, -9.461], [-6.387, 4.492, -8.322], [-6.394, 0.878, -8.318], [-5.109, 3.603, -8.314], [-5.113, -0.01, -8.311], [-3.834, 4.473, -8.308], [-3.836, 0.859, -8.308], [-2.552, 0.004, -8.299], [-7.67, -0.012, -8.289], [-2.555, 3.61, -8.292], [-0.003, 3.606, -8.298], [-1.279, 4.478, -8.29], [-1.274, 0.867, -8.294], [-5.113, 2.692, -7.041], [-5.115, 6.309, -7.034], [-7.665, 2.698, -7.025], [-2.553, 6.311, -7.023], [-0.002, 6.31, -7.016], [-6.389, 5.412, -7.012], [-2.554, 2.694, -7.015], [-3.835, 5.413, -7.008], [-3.835, 1.796, -7.01], [-6.388, 1.796, -7.003], [-1.274, 1.798, -7.004], [-1.275, 5.41, -6.999], [-7.66, 3.6, -5.742], [-5.115, 3.594, -5.748], [-5.11, -0.009, -5.747], [-2.552, -0.006, -5.741], [-2.555, 3.602, -5.736], [-6.387, 4.508, -5.748], [-1.274, 0.899, -5.74], [-6.39, 0.889, -5.742], [-3.837, 4.501, -5.747], [0.0, -0.014, -5.735], [-1.277, 4.501, -5.744], [-3.832, 0.895, -5.746], [-0.003, 2.704, -4.468], [-1.277, 1.804, -4.461], [-6.393, 1.802, -4.467], [-1.277, 5.409, -4.467], [-5.112, 2.696, -4.468], [-6.391, 5.413, -4.466], [-3.833, 5.417, -4.469], [-2.557, 2.701, -4.468], [-3.831, 1.799, -4.465], [-5.116, 6.316, -4.472], [-2.552, 6.316, -4.471], [-7.669, 6.312, -4.464], [-1.278, 4.517, -3.194], [-1.278, 0.903, -3.194], [-6.387, 4.517, -3.194], [-6.387, 0.903, -3.194], [-3.832, 4.517, -3.194], [-3.832, 0.903, -3.194], [0.0, 0.0, -3.194], [0.0, 3.613, -3.194], [-5.11, 0.0, -3.194], [-5.11, 3.613, -3.194], [-2.555, 0.0, -3.194], [-2.555, 3.613, -3.194], [0.0, 6.323, -1.916], [0.0, 2.71, -1.916], [-5.11, 6.323, -1.916], [-5.11, 2.71, -1.916], [-2.555, 6.323, -1.916], [-2.555, 2.71, -1.916], [-6.387, 1.807, -1.916], [-6.387, 5.42, -1.916], [-3.832, 1.807, -1.916], [-3.832, 5.42, -1.916], [-1.278, 1.807, -1.916], [-1.278, 5.42, -1.916], [-6.387, 0.903, -0.639], [-6.387, 4.517, -0.639], [-3.832, 0.903, -0.639], [-3.832, 4.517, -0.639], [-1.278, 0.903, -0.639], [-1.278, 4.517, -0.639], [-5.11, 3.613, -0.639], [-5.11, 7.227, -0.639], [-2.555, 3.613, -0.639], [-2.555, 7.227, -0.639], [0.0, 3.613, -0.639], [0.0, 7.227, -0.639], [-5.11, 2.71, 0.639], [-5.11, 6.323, 0.639], [-2.555, 2.71, 0.639], [-2.555, 6.323, 0.639], [-7.665, 2.71, 0.639], [-7.665, 6.323, 0.639], [-3.832, 5.42, 0.639], [-3.832, 1.807, 0.639], [-1.278, 5.42, 0.639], [-1.278, 1.807, 0.639], [-6.387, 5.42, 0.639], [-6.387, 1.807, 0.639], [-3.832, 4.517, 1.916], [-3.832, 0.903, 1.916], [-1.278, 4.517, 1.916], [-1.278, 0.903, 1.916], [-6.387, 4.517, 1.916], [-6.387, 0.903, 1.916], [-2.555, 0.0, 1.916], [-2.555, 3.613, 1.916], [0.0, 0.0, 1.916], [0.0, 3.613, 1.916], [-5.11, 0.0, 1.916], [-5.11, 3.613, 1.916], [-2.555, 6.323, 3.194], [-2.555, 2.71, 3.194], [0.0, 6.323, 3.194], [0.0, 2.71, 3.194], [-5.11, 6.323, 3.194], [-5.11, 2.71, 3.194], [-1.278, 1.807, 3.194], [-1.278, 5.42, 3.194], [-6.387, 1.807, 3.194], [-6.387, 5.42, 3.194], [-3.832, 1.807, 3.194], [-3.832, 5.42, 3.194], [-5.114, 3.608, 4.465], [-1.286, 0.897, 4.469], [-2.559, -0.004, 4.465], [-6.393, 4.509, 4.466], [-6.392, 0.898, 4.468], [-2.56, 3.612, 4.465], [-7.668, 3.608, 4.464], [-1.281, 4.508, 4.47], [-3.84, 4.51, 4.47], [-0.004, 0.002, 4.461], [-3.836, 0.897, 4.472], [-5.114, 0.0, 4.462], [-2.562, 6.32, 5.748], [-5.115, 2.703, 5.743], [-0.008, 2.705, 5.743], [-0.009, 6.323, 5.741], [-5.116, 6.321, 5.74], [-2.558, 2.702, 5.744], [-6.394, 5.418, 5.734], [-1.28, 1.798, 5.741], [-6.393, 1.804, 5.733], [-1.285, 5.415, 5.74], [-3.836, 1.8, 5.744], [-3.838, 5.416, 5.74], [-0.007, 3.614, 6.999], [-2.562, 0.003, 7.007], [-5.113, 0.0, 7.0], [-5.111, 3.612, 7.001], [-2.562, 3.612, 7.006], [-7.67, 0.004, 7.0], [-6.391, 4.512, 7.016], [-6.391, 0.9, 7.014], [-1.287, 4.513, 7.026], [-1.286, 0.897, 7.026], [-3.839, 0.899, 7.032], [-3.837, 4.516, 7.028], [0.001, 2.685, 8.295], [-6.387, 1.82, 8.29], [-5.108, 2.682, 8.298], [-6.392, 5.433, 8.293], [-0.005, 6.298, 8.295], [-1.279, 5.422, 8.302], [-1.274, 1.81, 8.298], [-5.113, 6.296, 8.298], [-3.836, 5.422, 8.306], [-3.83, 1.812, 8.304], [-2.552, 2.7, 8.32], [-2.558, 6.312, 8.317], [-7.646, 3.682, 9.46], [-5.136, 3.677, 9.46], [-7.647, 0.071, 9.46], [-5.133, 0.068, 9.461], [-6.388, 0.849, 9.478], [-2.556, 3.711, 9.482], [-6.388, 4.462, 9.484], [-2.553, 0.094, 9.484], [-1.258, 0.894, 9.567], [-1.257, 4.501, 9.569], [-3.862, 4.496, 9.578], [-3.856, 0.886, 9.574], [-6.407, 3.486, 11.366], [-6.407, 7.138, 11.369], [-0.674, 5.307, 11.528], [-4.432, 1.692, 11.537], [-4.485, 5.312, 11.532], [-0.726, 1.686, 11.535], [-2.585, 3.479, 11.599], [-2.584, 7.041, 11.603], [-6.414, 5.331, 13.367], [-6.414, 1.72, 13.379], [-0.651, 3.52, 13.422], [-0.648, 7.131, 13.423], [-4.513, 7.131, 13.433], [-4.51, 3.521, 13.433], [-2.58, 1.693, 13.454], [-2.58, 5.308, 13.491], [-0.648, 1.696, 15.436], [-4.515, 1.697, 15.438], [-0.666, 5.309, 15.44], [-4.497, 5.31, 15.442], [-2.582, 3.498, 15.421], [-6.417, 3.513, 15.381], [-2.582, 7.134, 15.422], [-6.417, 7.113, 15.38], [-0.664, 3.503, 17.379], [-4.496, 3.503, 17.379], [-0.664, 7.117, 17.379], [-4.496, 7.118, 17.379], [-2.579, 1.694, 17.397], [-6.414, 1.694, 17.364], [-2.579, 5.307, 17.388], [-6.414, 5.307, 17.371], [-0.678, 1.695, 19.323], [-4.486, 1.697, 19.316], [-0.67, 5.308, 19.321], [-4.495, 5.31, 19.314], [-2.575, 3.51, 19.382], [-6.42, 3.505, 19.344], [-2.575, 7.115, 19.382], [-6.42, 7.127, 19.343]]}, "structure_relaxed_in_r2scan": {"lattice_angstrom": [[0.0, 7.227, 0.0], [-7.665, 0.0, 0.0], [-0.864, 1.872, 34.672]], "species": ["Rh", "Rh", "Rh", "Rh", "Rh", "Rh", "Rh", "Rh", "Rh", "Rh", "Ti", "Ti", "Ti", "Ti", "Rh", "Rh", "N", "N", "N", "N", "B", "N", "B", "N", "B", "B", "B", "B", "N", "N", "B", "B", "N", "N", "B", "B", "B", "B", "N", "N", "N", "N", "N", "N", "N", "B", "N", "B", "B", "B", "B", "B", "B", "B", "B", "B", "B", "N", "N", "N", "N", "B", "N", "N", "N", "B", "B", "B", "N", "B", "B", "N", "B", "N", "N", "N", "N", "N", "N", "N", "N", "N", "B", "B", "B", "B", "B", "B", "N", "N", "N", "N", "N", "N", "B", "B", "B", "B", "B", "B", "N", "N", "N", "N", "N", "N", "B", "B", "B", "B", "B", "B", "N", "N", "N", "N", "N", "N", "B", "B", "B", "B", "B", "B", "N", "N", "N", "N", "N", "N", "B", "B", "B", "B", "B", "B", "N", "N", "N", "N", "N", "N", "B", "B", "B", "B", "B", "B", "B", "N", "B", "N", "N", "B", "B", "N", "N", "B", "N", "B", "N", "N", "N", "N", "N", "N", "B", "B", "B", "B", "B", "B", "B", "B", "B", "B", "B", "B", "N", "N", "N", "N", "N", "N", "N", "B", "N", "B", "N", "B", "B", "N", "B", "B", "N", "N", "B", "B", "B", "B", "N", "B", "N", "B", "N", "N", "N", "N", "Rh", "Rh", "Ti", "Ti", "Ti", "Ti", "Rh", "Rh", "Rh", "Rh", "Rh", "Rh", "Rh", "Rh", "Rh", "Rh", "Ti", "Ti", "Ti", "Ti", "Rh", "Rh", "Rh", "Rh", "Rh", "Rh", "Rh", "Rh", "Rh", "Rh", "Rh", "Rh", "Ti", "Ti", "Ti", "Ti", "Rh", "Rh", "Rh", "Rh"], "cartesian_positions_angstrom": [[-5.774, 3.438, -13.364], [-5.774, 7.051, -13.365], [-3.852, 1.645, -13.493], [-3.852, 5.258, -13.493], [-0.024, 5.249, -13.302], [-0.024, 1.636, -13.302], [-1.937, 7.053, -13.353], [-1.937, 3.44, -13.353], [-5.671, 5.197, -11.434], [-5.671, 1.583, -11.434], [-3.864, 3.437, -11.523], [-3.864, 7.05, -11.523], [-0.017, 7.011, -11.511], [-0.017, 3.398, -11.511], [-2.057, 5.2, -11.416], [-2.058, 1.586, -11.416], [-5.086, 2.663, -9.574], [-5.086, 6.277, -9.575], [-0.006, 6.34, -9.508], [-0.005, 2.726, -9.508], [-6.416, 5.501, -9.487], [-2.582, 2.663, -9.562], [-6.416, 1.887, -9.487], [-2.582, 6.276, -9.562], [-3.833, 5.465, -9.481], [-3.833, 1.852, -9.481], [-1.261, 5.502, -9.482], [-1.261, 1.888, -9.482], [-6.391, 4.512, -8.301], [-6.39, 0.9, -8.3], [-5.121, 3.624, -8.329], [-5.122, 0.01, -8.328], [-3.835, 4.485, -8.316], [-3.836, 0.871, -8.316], [-2.551, 0.011, -8.325], [-7.668, 0.018, -8.292], [-2.55, 3.624, -8.325], [-0.004, 3.631, -8.291], [-1.282, 4.513, -8.298], [-1.282, 0.9, -8.298], [-5.114, 2.709, -7.033], [-5.114, 6.323, -7.031], [-7.667, 2.713, -7.007], [-2.559, 6.321, -7.031], [-0.002, 6.327, -7.007], [-6.39, 5.424, -7.015], [-2.56, 2.708, -7.03], [-3.837, 5.422, -7.022], [-3.837, 1.809, -7.022], [-6.39, 1.81, -7.014], [-1.281, 1.811, -7.012], [-1.281, 5.424, -7.012], [-7.667, 3.612, -5.74], [-5.113, 3.614, -5.75], [-5.112, 0.002, -5.749], [-2.557, -0.001, -5.749], [-2.558, 3.614, -5.749], [-6.388, 4.516, -5.744], [-1.282, 0.904, -5.743], [-6.389, 0.902, -5.744], [-3.836, 4.516, -5.752], [-0.004, -0.001, -5.74], [-1.281, 4.516, -5.743], [-3.834, 0.903, -5.752], [-0.001, 2.709, -4.466], [-1.28, 1.806, -4.468], [-6.388, 1.806, -4.468], [-1.28, 5.419, -4.468], [-5.111, 2.71, -4.472], [-6.389, 5.42, -4.468], [-3.835, 5.42, -4.47], [-2.558, 2.709, -4.471], [-3.835, 1.807, -4.47], [-5.111, 6.323, -4.472], [-2.558, 6.322, -4.471], [-7.667, 6.323, -4.466], [-1.278, 4.517, -3.194], [-1.278, 0.903, -3.194], [-6.387, 4.517, -3.194], [-6.387, 0.903, -3.194], [-3.832, 4.517, -3.194], [-3.832, 0.903, -3.194], [0.0, 0.0, -3.194], [0.0, 3.613, -3.194], [-5.11, 0.0, -3.194], [-5.11, 3.613, -3.194], [-2.555, 0.0, -3.194], [-2.555, 3.613, -3.194], [0.0, 6.323, -1.916], [0.0, 2.71, -1.916], [-5.11, 6.323, -1.916], [-5.11, 2.71, -1.916], [-2.555, 6.323, -1.916], [-2.555, 2.71, -1.916], [-6.387, 1.807, -1.916], [-6.387, 5.42, -1.916], [-3.832, 1.807, -1.916], [-3.832, 5.42, -1.916], [-1.278, 1.807, -1.916], [-1.278, 5.42, -1.916], [-6.387, 0.903, -0.639], [-6.387, 4.517, -0.639], [-3.832, 0.903, -0.639], [-3.832, 4.517, -0.639], [-1.278, 0.903, -0.639], [-1.278, 4.517, -0.639], [-5.11, 3.613, -0.639], [-5.11, 7.227, -0.639], [-2.555, 3.613, -0.639], [-2.555, 7.227, -0.639], [0.0, 3.613, -0.639], [0.0, 7.227, -0.639], [-5.11, 2.71, 0.639], [-5.11, 6.323, 0.639], [-2.555, 2.71, 0.639], [-2.555, 6.323, 0.639], [-7.665, 2.71, 0.639], [-7.665, 6.323, 0.639], [-3.832, 5.42, 0.639], [-3.832, 1.807, 0.639], [-1.278, 5.42, 0.639], [-1.278, 1.807, 0.639], [-6.387, 5.42, 0.639], [-6.387, 1.807, 0.639], [-3.832, 4.517, 1.916], [-3.832, 0.903, 1.916], [-1.278, 4.517, 1.916], [-1.278, 0.903, 1.916], [-6.387, 4.517, 1.916], [-6.387, 0.903, 1.916], [-2.555, 0.0, 1.916], [-2.555, 3.613, 1.916], [0.0, 0.0, 1.916], [0.0, 3.613, 1.916], [-5.11, 0.0, 1.916], [-5.11, 3.613, 1.916], [-2.555, 6.323, 3.194], [-2.555, 2.71, 3.194], [0.0, 6.323, 3.194], [0.0, 2.71, 3.194], [-5.11, 6.323, 3.194], [-5.11, 2.71, 3.194], [-1.278, 1.807, 3.194], [-1.278, 5.42, 3.194], [-6.387, 1.807, 3.194], [-6.387, 5.42, 3.194], [-3.832, 1.807, 3.194], [-3.832, 5.42, 3.194], [-5.108, 3.613, 4.471], [-1.276, 0.903, 4.466], [-2.553, -0.001, 4.47], [-6.384, 4.516, 4.469], [-6.385, 0.903, 4.469], [-2.556, 3.613, 4.469], [-7.662, 3.614, 4.467], [-1.277, 4.515, 4.465], [-3.832, 4.517, 4.473], [0.002, -0.001, 4.468], [-3.83, 0.902, 4.472], [-5.107, 0.001, 4.47], [-2.553, 6.322, 5.747], [-5.104, 2.71, 5.751], [0.005, 2.71, 5.74], [0.004, 6.323, 5.742], [-5.105, 6.323, 5.75], [-2.552, 2.709, 5.746], [-6.383, 5.42, 5.746], [-1.274, 1.806, 5.742], [-6.382, 1.807, 5.745], [-1.274, 5.419, 5.74], [-3.828, 1.807, 5.752], [-3.829, 5.42, 5.753], [0.002, 3.618, 7.008], [-2.552, 0.005, 7.018], [-5.102, 0.002, 7.023], [-5.104, 3.616, 7.024], [-2.552, 3.617, 7.018], [-7.66, 0.006, 7.009], [-6.383, 4.516, 7.022], [-6.379, 0.903, 7.021], [-1.276, 4.52, 7.009], [-1.275, 0.905, 7.011], [-3.827, 0.904, 7.036], [-3.826, 4.516, 7.036], [0.005, 2.701, 8.289], [-6.386, 1.826, 8.312], [-5.102, 2.684, 8.314], [-6.387, 5.44, 8.312], [0.003, 6.314, 8.289], [-1.269, 5.436, 8.296], [-1.267, 1.824, 8.296], [-5.103, 6.297, 8.315], [-3.823, 5.428, 8.337], [-3.822, 1.814, 8.337], [-2.549, 2.708, 8.312], [-2.551, 6.322, 8.312], [-7.658, 3.688, 9.465], [-5.133, 3.661, 9.496], [-7.657, 0.075, 9.465], [-5.133, 0.047, 9.496], [-6.38, 0.852, 9.504], [-2.523, 3.703, 9.488], [-6.38, 4.466, 9.504], [-2.522, 0.09, 9.488], [-1.252, 0.914, 9.52], [-1.252, 4.527, 9.52], [-3.854, 4.48, 9.61], [-3.854, 0.867, 9.611], [-6.572, 3.458, 11.372], [-6.571, 7.075, 11.373], [-0.89, 5.282, 11.499], [-4.702, 1.694, 11.526], [-4.708, 5.307, 11.525], [-0.896, 1.667, 11.499], [-2.839, 3.444, 11.555], [-2.84, 7.054, 11.555], [-6.634, 5.316, 13.349], [-6.634, 1.702, 13.35], [-0.875, 3.508, 13.359], [-0.875, 7.121, 13.359], [-4.733, 7.125, 13.452], [-4.732, 3.512, 13.453], [-2.801, 1.684, 13.433], [-2.801, 5.298, 13.435], [-0.88, 1.67, 15.389], [-4.73, 1.67, 15.415], [-0.881, 5.283, 15.389], [-4.728, 5.283, 15.415], [-2.795, 3.482, 15.4], [-6.645, 3.481, 15.363], [-2.795, 7.097, 15.4], [-6.645, 7.093, 15.363], [-0.884, 3.465, 17.341], [-4.714, 3.465, 17.345], [-0.884, 7.079, 17.34], [-4.714, 7.078, 17.345], [-2.791, 1.664, 17.359], [-6.639, 1.666, 17.332], [-2.791, 5.277, 17.358], [-6.639, 5.28, 17.332], [-0.881, 1.674, 19.306], [-4.714, 1.675, 19.263], [-0.881, 5.288, 19.306], [-4.714, 5.288, 19.263], [-2.774, 3.478, 19.325], [-6.654, 3.481, 19.315], [-2.774, 7.091, 19.325], [-6.654, 7.094, 19.315]]}}], "notes_on_the_results": {"notes": ["the relaxation of cell 2 stopped before it had settled, so those values aren't a fully relaxed interface's", "the search could add or remove atoms at the chemical potentials given, as if from a reservoir, and the interface energy includes what that gained; had the two crystals been their only source, with pure elements left over, the same cells would give 3.65 J/m², or less if those elements reacted in turn"]}, "run_times": ["structure search with the learned potential PET-MAD, 4 runs (156 to 248 atoms): 919 to 1,680 s each on 16 vCPUs (AMD EPYC, Intel Xeon).", "r²SCAN relaxation in our DFT code, 2 runs (248 atoms): 745 to 930 s each on 16 vCPUs (AMD EPYC).", "r²SCAN single point in our DFT code (248 atoms): 1,366 s on 16 vCPUs (AMD EPYC).", "r²SCAN single point in our DFT code (248 atoms): 259 s on 16 vCPUs (AMD EPYC)."]}